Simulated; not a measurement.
{"formula": "BaPt2S4", "space_group": "P2_1/m", "property": "refractive index and optical absorption", "method": {"name": "r²SCAN by independent particles, moved to HSE06's gap, without excitons, local fields, phonons or spin–orbit coupling", "program": "dft", "known_error": "In our tests on 54 crystals with direct gaps over 1.2 eV, it missed the refractive index measured below the gap by 3% on average, while Abbe numbers were about a quarter too high, and absorption near the edge was often only half the measured."}, "notes": ["If p, d or f levels of Pt form a band edge, spin–orbit coupling mixes them, which can brighten a weak or forbidden transition, though not one that parity forbids, and can shrink the spread between polarisations.", "The onsets share the error of HSE06's gap. In our tests on nine compounds of Pd, Pt or Ir without moments, none an oxide, fluoride or chloride, HSE06 missed the measured gap by 0.3 eV on average, either way.", "Coordinates of k are in the reciprocal axes of the conventional cell.", "The remaining notes are on the crystal's structure and ground state.", "The gap in r²SCAN is typically 20 to 30% too narrow, by our tests."], "structure": {"cell": {"a": 6.868, "b": 6.919, "c": 7.087, "beta": 109.72}, "sites": [["Ba", "2e", 0.2799, 0.25, 0.4939], ["Pt", "2a", 0, 0, 0], ["Pt", "2e", 0.5094, 0.25, 0.005], ["S", "2e", 0.0162, 0.25, 0.7861], ["S", "2e", 0.7877, 0.25, 0.5028], ["S", "4f", 0.3605, 0.0037, 0.1334]], "relaxed_in": "r²SCAN", "starting_structure": "a guess, made by putting other elements into another crystal's structure, and relaxing or resizing it with learned potentials"}, "values": {"refractive_index_at_long_wavelengths": 2.82, "electronic_permittivity": 7.98, "refractive_index_at_589_nm": 3.19, "refractive_index_at_589_nm_by_polarisation": {"perpendicular to the ab plane": 2.97, "along b": 3.17, "along a": 3.42}, "birefringence_at_long_wavelengths": 0.225, "birefringence_at_589_nm": 0.446, "abbe_number": null, "onset_of_direct_absorption_at_1_per_μm_eV": 2.31, "onset_above_band_gap_eV": 0.18, "onset_of_direct_absorption_at_10_per_μm_eV": 2.85, "direct_absorption_at_589_nm_per_μm": 0, "efficiency_of_an_ideal_solar_cell_0.5_μm_thick_by_direct_absorption_percent": 14.5}, "ground_state": {"method": "r²SCAN", "program": "dft", "energy_above_hull_meV_per_atom": 0, "magnetic_order": "none"}, "notes_on_the_results": {"notes": ["Every transition is moved up by 0.73 eV, which makes the least direct gap 2.31 eV, as in HSE06. The band gap in HSE06 is 2.12 eV, and without phonons nothing is absorbed between the two.", "The transition across r²SCAN's least direct gap, at a point near k = (0.47, 0, −0.35), is weak: its Kane energy 2|p|²/m is 0.82 eV, as a mean over polarisations. The first transition at that point whose mean Kane energy is 1 eV or more lies 0.92 eV higher.", "Some polarisation reaches 1 per μm at 2.31 eV, and at 2.67 eV all of them do, a spread of 0.36 eV. The first polarisation lies at 14° from a and the last along b, 90° apart.", "Up to 9 eV, the mean ε₂, smoothed, has peaks of 11 at 3.4 eV and 7.7 at 7.0 eV.", "The mean index rises by 0.3554 from 656 to 486 nm, for an Abbe number of 6.2, which doesn't count, since the crystal absorbs at or near those wavelengths.", "Sunlight (AM1.5G) offers 12.0 mA/cm² above the band gap of 2.12 eV, of which a film 500 nm thick on a mirror, with no reflection at its front, absorbs 8.7 by direct transitions. With only the radiative loss of a perfect absorber with that gap, a film's efficiency would be 14.5%."]}, "run_times": {"this_property": ["HSE06 single point with band energies (14 atoms, 48 k-points, bands at 7 k-points): 35 s on 16 vCPUs (AMD EPYC).", "r²SCAN single point with independent-particle optics, 2 runs (14 atoms, 48 k-points): 21 s (1 k-point for the optics, 54 empty bands) and 8.5 min (90 empty bands) on 4 vCPUs (AMD EPYC).", "Together these used 45 vCPU-minutes."]}}